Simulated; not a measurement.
{"formula": "SrMoO4", "space_group": "I4_1/a", "property": "point defect", "of": {"defect": "N on O's site"}, "method": {"name": "HSE06 supercell at one k-point, with the atoms held where r²SCAN left them after a search in PBEsol, and corrected for its size", "program": "VASP 6.6.1, with our DFT code for the band gap and the permittivities, and pydefect 0.10.1 for the correction", "known_error": "Only two deep acceptors' levels were checked, which were 0.06 and 0.13 eV deeper than measured."}, "notes": ["Charges from +3 to −1 were calculated, in a supercell of 60 atoms whose images lie 10.4 Å apart. There, at one mean-value k-point, away from Γ, VASP relaxed 14 defect structures with PBEsol, and then, with r²SCAN, the best at each charge that the defect held. A relaxation stops, often at its first step in the second functional, once it is predicted to gain under 4 meV more in the first or 8 meV in the second, and that gain is counted. One that runs out of steps may have up to 50 meV left. The size correction (after Kumagai and Oba) uses a static permittivity of 7.9 to 9.9 by axis.", "The remaining notes are on the crystal's structure and ground state.", "In a wide-gap oxide of Ti, V, Nb, Ta, Mo or W, the gap in r²SCAN is typically 0 to 15% below the measured edge of absorption, by our tests."], "caution": "Some of these results are doubtful; see the notes after them.", "structure": {"origin_choice": 2, "cell": {"a": 5.411, "c": 11.984}, "sites": [["Sr", "4a", 0, 0.25, 0.125], ["Mo", "4b", 0, 0.25, 0.625], ["O", "16f", 0.1379, 0.0137, 0.7065]], "relaxed_in": "r²SCAN", "starting_structure": "a measured one from the Crystallography Open Database"}, "values": {"host_band_gap_eV": 5.25, "stable_charges": [3, 2, 1, 0, -1], "further_charges_may_be_stable": true, "transition_levels": [{"charges": "+3/+2", "above_valence_band_eV": 1.63, "below_conduction_band_eV": 3.62}, {"charges": "+2/+1", "above_valence_band_eV": 1.78, "below_conduction_band_eV": 3.46}, {"charges": "+1/0", "above_valence_band_eV": 1.98, "below_conduction_band_eV": 3.27}, {"charges": "0/-1", "above_valence_band_eV": 2.4, "below_conduction_band_eV": 2.85}]}, "ground_state": {"method": "r²SCAN", "program": "our DFT code", "energy_above_hull_meV_per_atom": 0, "magnetic_order": "none"}, "notes_on_the_results": {"notes": ["VASP then ran HSE06 on five of the defect's structures and on the perfect cell, with the atoms held. Those are the states that were stable in r²SCAN or might become so, and the hybrid hasn't tested any other charge. The valence-band top is the perfect cell's highest level, moved by r²SCAN's step from its k-point to the true top, and the gap of 5.2 eV is HSE06's by our DFT code.", "As the Fermi level rises through the gap, the defect's charge goes from +3 to +2, then +1, then 0, then −1. (+3/+2) lies 1.63 eV above the valence-band top and 3.62 eV below the conduction-band bottom. (+2/+1) lies 1.78 eV above the valence-band top and 3.46 eV below the conduction-band bottom. (+1/0) lies 1.98 eV above the valence-band top and 3.27 eV below the conduction-band bottom. (0/−1) lies 2.40 eV above the valence-band top and 2.85 eV below the conduction-band bottom.", "Counting from the valence-band top, the study from r²SCAN's energies, in the same gap, has (+3/+2) at 1.38 eV; (+2/+1) at 1.71 eV; (+1/0) at 1.71 eV; (0/−1) at 2.45 eV.", "At a charge of −1, it has 1 Mo at 1.73 Å, where O had 1 Mo at 1.77 Å. At a charge of 0, with one unpaired electron and 63% of the atoms' spin on one N, it has 1 Mo at 1.82 Å and 1 Sr at 2.63 Å, where O had 1 Mo at 1.77 Å and 1 Sr at 2.58 Å. At a charge of +1, it has 1 O at 1.45 Å and 1 Mo at 1.92 Å, where O had 1 Mo at 1.77 Å, and lies 0.5 Å off the site, and one O atom has moved 1.1 Å towards the defect's site. At a charge of +2, with one unpaired electron and 82% of the atoms' spin on one N and one O, it has 1 O at 1.31 Å, where O had 1 Mo at 1.77 Å, and lies 0.5 Å off the site, and one O atom has moved 1.2 Å towards the defect's site. At a charge of +3, it has 2 O at 1.42 Å, where O had 1 Mo at 1.77 Å, and lies 1.5 Å off the site, and one Mo atom has moved 0.8 Å away from the defect's site.", "At a charge of −1, HSE06 leaves a force of 1.0 eV/Å, net of any in the perfect cell, on an atom, so that state might gain up to some tenths of an eV by relaxing.", "No charge more positive than +3 was calculated, though it may reach one, so a level may be missing. Only the nearest neighbours are listed, so longer bonds may be left out.", "The charges +2 and +1 are stable by 0.10 eV at most, which is within this method's error, so they may not all be stable. In such a compound of Mo, HSE06's gap may be too wide as well as too narrow, and the levels' depths err with it.", "The remaining notes are on the crystal's structure and ground state.", "Learned potentials relaxed some other structures of this formula and put them higher, and DFT didn't calculate them, so one may still be lower."]}, "run_times": {"this_property": ["Our DFT code, r²SCAN single point (12 atoms, 75 k-points): 3 s on 4 vCPUs (AMD EPYC).", "Our DFT code, HSE06 single point with band energies (12 atoms, 32 k-points, bands at 1 k-point): 15 s on 16 vCPUs (AMD EPYC).", "Our DFT code, r²SCAN single point with band energies (12 atoms, 128 k-points, bands at 4 k-points): 11 s on 4 vCPUs (AMD EPYC).", "Our DFT code, r²SCAN DFPT Γ-point phonons, permittivity and Born charges with their ground state (12 atoms, 75 k-points, 75-point k-mesh for the density and further k-points of its own for the field's response): 11 s on 16 vCPUs (AMD EPYC).", "pydefect, finite-size charge corrections, 19 runs: 2 to 3 s each on 4 vCPUs, summing to 39 s.", "Its runs, timed or not, include those on the perfect crystal, and the semilocal search for the defect's structures."]}}